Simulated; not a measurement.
{"formula": "CsAgMoCl6", "space_group": "P312", "property": "orbital make-up of the electronic states", "method": {"name": "r²SCAN+U+rVV10 (U = 2.7 eV on Mo), with Löwdin's projections of the states", "program": "our DFT code", "known_error": "In our tests on eleven compounds of Cr to Ni, VASP's U, which acts on other orbitals than our DFT code's, gave the d states 1 to 9 points more of the valence edge, in one made the lowest empty state another band's, and moved the d states' centre up by up to 0.4 eV and the anion's p down by up to 0.6 in the five where those were compared, while another choice of orbitals often changes a share by 10 to 60% of itself."}, "notes": ["Our DFT code projects the states on free atoms' orbitals, made orthogonal by Löwdin's method, and our own script averages over energy, so counts and shares are approximate.", "A shell's centre is the mean energy of the middle 80% of its filled states, over all its element's atoms, and its marks are the means around their 10% and 90% points. Its count includes its share of the bonds, so a formally empty shell has one too.", "Energies are from the valence-band top, and states are counted down to −12 eV, or −17 for Cs 5p, Mo 4d and Cl 3p. A shell may have gaps between its marks, so its centre is a mean and needn't be a level. Weight in a distant band can pull a mark far out, and the centre too.", "The U lowers the filled states of the shell that it acts on and raises the empty ones, so these figures depend on its size.", "The shares of the highest filled and the lowest empty state are means over any states that are degenerate with them. Those within 0.3 eV can differ, since a flatter band nearby can outweigh that state.", "The rest of the states lies in shells that aren't named, such as most elements' outer s, or in no orbital, as between the atoms. Most metals' empty p shells aren't projected on, so their neighbours' counts and shares take in part of that weight.", "The empty d shell of Cs isn't projected on, so the other atoms' shares take in part of that weight.", "These states are calculated without spin–orbit coupling, which would split Cs 5p.", "The remaining notes are on the crystal's structure and ground state.", "r²SCAN+U+rVV10 can choose the wrong magnetic order, or give one to a crystal that really has none."], "caution": "The crystal's structure or ground state is in some doubt; see the notes after the results.", "structure": {"cell": {"a": 6.689, "c": 7.595}, "sites": [["Cs", "1a", 0, 0, 0], ["Ag", "1d", "1/3", "2/3", 0.5], ["Mo", "1f", "2/3", "1/3", 0.5], ["Cl", "6l", 0.3792, 0.0354, 0.6839]], "relaxed_in": "r²SCAN+U+rVV10 (U = 2.7 eV on Mo)", "starting_structure": "a calculated one from the Alexandria database"}, "values": {"filled_shells": {"Cs 5p": {"electrons_per_atom": 6.0, "centre_eV": -7.19, "lower_mark_eV": -7.2, "upper_mark_eV": -6.8}, "Ag 4d": {"electrons_per_atom": 9.9, "centre_eV": -1.68, "lower_mark_eV": -3.4, "upper_mark_eV": -0.2}, "Mo 4d": {"electrons_per_atom": 4.4, "centre_eV": null, "lower_mark_eV": null, "upper_mark_eV": -0.8}, "Cl 3p": {"electrons_per_atom": 5.5, "centre_eV": -2.71, "lower_mark_eV": -4.3, "upper_mark_eV": -1.0}}, "shares_within_0.3_eV_of_the_valence_band_top_percent": {"Cl 3p": 47, "Ag 4d": 47, "Mo 4d": 4, "the rest": 2}, "shares_within_0.3_eV_of_the_conduction_band_bottom_percent": {"Mo 4d": 60, "Cl 3p": 31, "Ag 4d": 5, "the rest": 4}, "shares_of_the_highest_filled_state_percent": {"Cl 3p": 51, "Ag 4d": 42, "Mo 4d": 6, "the rest": 1}, "shares_of_the_lowest_empty_state_percent": {"Mo 4d": 69, "Cl 3p": 23, "the rest": 8}, "other_spins_edge_below_the_valence_band_top_eV": 0.19, "other_spins_edge_above_the_conduction_band_bottom_eV": 1.7, "top_and_bottom_have_opposite_spins": false}, "ground_state": {"method": "r²SCAN+U+rVV10", "program": "our DFT code", "energy_above_hull_meV_per_atom": 92, "magnetic_order": "ferromagnetic", "kind_of_order_is_decided_in_this_method": false}, "notes_on_the_results": {"notes": ["Part of Mo 4d lies far down, among the s bands, which pull its lower mark down to −8.1 eV, and can pull its centre too, which comes out at −3.71 eV, so neither is given as a value.", "The highest energy at which Cs 5p holds most of the states is −7.10 eV, and the next band begins 2.05 eV above that.", "The remaining notes are on the crystal's structure and ground state.", "The magnetic order is undecided, since the lowest states are too close to rank with confidence.", "The electrons with a U may settle in several states, and this is the lowest that a search found in this cell.", "The gap in r²SCAN+U+rVV10 may be too narrow, but a U on Mo or W can also open a gap in a crystal that is really a metal."]}, "run_times": {"this_property": ["Our DFT code, r²SCAN+U+rVV10 single point with density of states (9 atoms, 100 k-points, 800-point k-mesh for the density of states, spin-polarised): 47 s on 16 vCPUs (Intel Xeon)."]}}